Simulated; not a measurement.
{"material": "Fm-3m Pb(100) on P4/mmm CoPt(001)", "family": "joints between two conductors", "design": {"substrate": "CoPt", "film": "Pb", "fit": 1}, "method": "One abrupt interface between two stoichiometric slabs in vacuum, at 0 K, with the film strained to the substrate. Indices are on the axes of each space group's standard setting. Each crystal was relaxed beforehand in r²SCAN+rVV10 in VASP. The learned potential PET-MAD ranked its faces and endings, and with D3 chose the arrangement, and but for magnetic metals and some other magnets set the film's thinning and inner displacements and each slab's far face, which DFT holds as they are. r²SCAN+rVV10 in our DFT code (PAW, 480 eV, dipole correction) relaxed up to 6 Å on each side of the interface, and the same atoms of each slab alone, for up to three pairs of endings. The values are those of the pair with the highest work of separation less the cost of its two cuts, which is the potential's less what the bare slabs gain in DFT.", "check_against_measurements": {"summary": "The works were compared with published values for 30 pairs. The 6 pairs of solid elements, whose values rest on estimated surface energies, were 0.27 J/m² off (root mean square), but the 24 of a metal on a carbide, nitride or boride, mostly measured as liquid drops and then raised by 28% (the median by which the solid metals' calculated surface energies exceed their liquids' measured surface tensions), were 1.3 J/m² too high on average, and their differences hardly beat predicting none (1.15 against 1.26 J/m²). The work functions of 41 faces, nearly all of elements, were 0.31 eV off, and 0.11 eV too low on average. Works between other compounds, and the distance, are unchecked. About a fifth of the library was added after this comparison: most of its magnets, ordered alloys and semimetals, every crystal of over 24 atoms, and those with Pr, Nd or a noble gas.", "properties": {"work of separation": {"bar": "missed, with an error in a change of 1.18 J/m², against a bar of 0.45 and 1.44 for predicting no change", "least_change_taken_as_resolved": "1.45 J/m²"}, "contact potential": {"bar": "missed, with an error in a change of 0.41 eV, against a bar of 0.30 and 0.82 for predicting no change", "least_change_taken_as_resolved": "0.45 eV"}}}, "warnings": ["Nothing tests how far the two crystals would react in time, or whether this interface could be grown. Other faces, endings or oxygen contents can give very different values."], "substrate": {"formula": "CoPt", "space_group": "P4/mmm", "lattice_lengths_A": [2.672, 2.672, 3.711], "face": "(001)", "cells_in_the_ending": 1, "outer_planes_before_relaxing": "Pt, Co at 1.9 Å", "on_the_relaxed_bare_face": "each element's outermost atom lies at a depth of 0.0 Å for Pt and 1.8 Å for Co", "bare_work_function_eV": 5.21}, "film": {"formula": "Pb", "space_group": "Fm-3m", "lattice_lengths_A": [4.963, 4.963, 4.963], "face": "(100)", "cells_in_the_ending": 1, "outer_planes_before_relaxing": "Pb, Pb at 2.5 Å", "note": "The lattice lengths are the unstrained crystal's, and the bare levels the strained film's.", "bare_work_function_eV": 3.88}, "fit": "5 cells of Pb(100) on 9 of CoPt(001), with [031] along [100], in 64.3 Å² and 97 atoms; the film is strained by +2.2% and +2.2% in the plane and −3.8% along its normal", "values": {"work_of_separation_J_per_m2": 2.5, "shortest_distance_across_A": 2.67, "contact_potential_eV": -1.33}, "standard_errors": {}, "definitions": {"work_of_separation_J_per_m2": "The energy to part the interface into two relaxed slabs, with the film still strained.", "shortest_distance_across_A": "The shortest distance between an atom of the substrate and one of the film.", "contact_potential_eV": "The film's work function less the substrate's, on the bare faces that join."}, "search": ["the learned potential PET-MAD, with D3's dispersion, relaxed 32 placings of 2 pairs of endings, and has a work of separation of 2.66 J/m² for this one", "CoPt ends, before relaxing and in one cell of its face, in Pt, Co at 1.9 Å", "the potential has no spin, and was given Ni in place of Co", "in the search, ferromagnetic CoPt kept its bulk's structure throughout"], "other_endings": ["in the same DFT with CoPt ending in Co, Pt at 1.9 Å, which ranks 0.31 J/m² behind: contact potential −0.57 eV and work of separation 2.23 J/m², with a bare work function of 4.44 eV for CoPt and Pb–Co nearest across (its joined cell's furthest atom, of Pb, moved 0.98 Å)"], "bonding": "shortest distance across 2.67 Å (Pb–Pt, the film's atom first); contacts within 1.17 times their covalent radii and 0.7 Å of both atoms' shortest: Pb–Pt 29.6 per nm² at 2.67–3.16 Å", "structure": {"cell_A": [[8.016, 0.0, 0.0], [0.0, 8.016, 0.0], [0.0, 0.0, 38.4]], "symbols": "Co Pt Co Pt Co Pt Co Pt Co Pt Co Pt Co Pt Co Pt Co Pt Co Pt Co Pt Co Pt Co Pt Co Pt Co Pt Co Pt Co Pt Co Pt Co Pt Co Pt Co Pt Co Pt Co Pt Co Pt Co Pt Co Pt Co Pt Co Pt Co Pt Co Pt Co Pt Co Pt Co Pt Co Pt Co Pt Co Pt Pb Pb Pb Pb Pb Pb Pb Pb Pb Pb Pb Pb Pb Pb Pb Pb Pb Pb Pb Pb Pb Pb Pb Pb Pb", "substrate_atoms": 72, "positions_from_the_learned_potential_A": [[0.0, 0.0, 6.71], [1.34, 1.34, 8.57], [0.0, 0.0, 10.42], [1.34, 1.34, 12.28], [0.0, 0.0, 14.14], [1.34, 1.34, 15.99], [0.0, 0.0, 17.85], [1.34, 1.34, 19.7], [0.0, 2.67, 6.71], [1.34, 4.01, 8.57], [0.0, 2.67, 10.42], [1.34, 4.01, 12.28], [0.0, 2.67, 14.14], [1.34, 4.01, 15.99], [0.0, 2.67, 17.85], [1.34, 4.01, 19.7], [0.0, 5.34, 6.71], [1.34, 6.68, 8.57], [0.0, 5.34, 10.42], [1.34, 6.68, 12.28], [0.0, 5.34, 14.14], [1.34, 6.68, 15.99], [0.0, 5.34, 17.85], [1.34, 6.68, 19.7], [2.67, 0.0, 6.71], [4.01, 1.34, 8.57], [2.67, 0.0, 10.42], [4.01, 1.34, 12.28], [2.67, 0.0, 14.14], [4.01, 1.34, 15.99], [2.67, 0.0, 17.85], [4.01, 1.34, 19.7], [2.67, 2.67, 6.71], [4.01, 4.01, 8.57], [2.67, 2.67, 10.42], [4.01, 4.01, 12.28], [2.67, 2.67, 14.14], [4.01, 4.01, 15.99], [2.67, 2.67, 17.85], [4.01, 4.01, 19.7], [2.67, 5.34, 6.71], [4.01, 6.68, 8.57], [2.67, 5.34, 10.42], [4.01, 6.68, 12.28], [2.67, 5.34, 14.14], [4.01, 6.68, 15.99], [2.67, 5.34, 17.85], [4.01, 6.68, 19.7], [5.34, 0.0, 6.71], [6.68, 1.34, 8.57], [5.34, 0.0, 10.42], [6.68, 1.34, 12.28], [5.34, 0.0, 14.14], [6.68, 1.34, 15.99], [5.34, 0.0, 17.85], [6.68, 1.34, 19.7], [5.34, 2.67, 6.71], [6.68, 4.01, 8.57], [5.34, 2.67, 10.42], [6.68, 4.01, 12.28], [5.34, 2.67, 14.14], [6.68, 4.01, 15.99], [5.34, 2.67, 17.85], [6.68, 4.01, 19.7], [5.34, 5.34, 6.71], [6.68, 6.68, 8.57], [5.34, 5.34, 10.42], [6.68, 6.68, 12.28], [5.34, 5.34, 14.14], [6.68, 6.68, 15.99], [5.34, 5.34, 17.85], [6.68, 6.68, 19.7], [7.43, 4.77, 31.69], [6.63, 2.37, 29.4], [7.43, 4.78, 26.93], [6.61, 2.36, 24.74], [7.69, 5.34, 21.91], [1.02, 1.57, 31.69], [0.22, 7.18, 29.4], [1.02, 1.57, 26.93], [0.24, 7.24, 24.6], [0.62, 1.91, 22.13], [4.23, 3.17, 31.69], [3.42, 0.77, 29.4], [4.22, 3.17, 26.93], [3.34, 0.77, 24.56], [5.14, 2.96, 21.89], [5.83, 7.98, 31.69], [5.03, 5.58, 29.4], [5.83, 7.98, 26.93], [5.04, 5.59, 24.62], [5.35, 7.83, 21.88], [2.62, 6.38, 31.69], [1.82, 3.97, 29.4], [2.62, 6.38, 26.93], [1.84, 3.94, 24.66], [2.83, 5.47, 21.85]], "relaxed_positions_A": [[0.0, 0.0, 6.71], [1.34, 1.34, 8.57], [0.0, 0.0, 10.42], [1.34, 1.34, 12.28], [0.0, 0.0, 14.14], [1.34, 1.33, 16.0], [-0.04, -0.01, 17.85], [1.39, 1.29, 19.49], [0.0, 2.67, 6.71], [1.34, 4.01, 8.57], [0.0, 2.67, 10.42], [1.34, 4.01, 12.28], [0.0, 2.67, 14.14], [1.33, 4.0, 15.97], [-0.03, 2.7, 17.86], [1.31, 3.96, 19.78], [0.0, 5.34, 6.71], [1.34, 6.68, 8.57], [0.0, 5.34, 10.42], [1.34, 6.68, 12.28], [0.0, 5.34, 14.14], [1.33, 6.68, 15.97], [0.03, 5.31, 17.86], [1.32, 6.68, 19.67], [2.67, 0.0, 6.71], [4.01, 1.34, 8.57], [2.67, 0.0, 10.42], [4.01, 1.34, 12.28], [2.67, 0.0, 14.14], [4.01, 1.34, 15.97], [2.71, -0.04, 17.82], [4.01, 1.35, 19.68], [2.67, 2.67, 6.71], [4.01, 4.01, 8.57], [2.67, 2.67, 10.42], [4.01, 4.01, 12.28], [2.67, 2.67, 14.14], [4.01, 4.01, 15.99], [2.69, 2.7, 17.84], [3.97, 4.04, 19.59], [2.67, 5.34, 6.71], [4.01, 6.68, 8.57], [2.67, 5.34, 10.42], [4.01, 6.68, 12.28], [2.67, 5.34, 14.14], [4.01, 6.68, 15.98], [2.61, 5.34, 17.84], [4.01, 6.71, 19.6], [5.34, 0.0, 6.71], [6.68, 1.34, 8.57], [5.34, 0.0, 10.42], [6.68, 1.34, 12.28], [5.34, 0.0, 14.14], [6.69, 1.34, 15.97], [5.36, 0.06, 17.85], [6.74, 1.33, 19.78], [5.34, 2.67, 6.71], [6.68, 4.01, 8.57], [5.34, 2.67, 10.42], [6.68, 4.01, 12.28], [5.34, 2.67, 14.14], [6.68, 4.01, 15.98], [5.36, 2.63, 17.86], [6.64, 3.99, 19.67], [5.34, 5.34, 6.71], [6.68, 6.68, 8.57], [5.34, 5.34, 10.42], [6.68, 6.68, 12.28], [5.34, 5.34, 14.14], [6.68, 6.68, 15.98], [5.36, 5.34, 17.85], [6.68, 6.67, 19.62], [7.44, 4.78, 31.6], [6.64, 2.38, 29.31], [7.44, 4.78, 26.84], [6.65, 2.36, 24.7], [7.68, 5.33, 21.9], [1.03, 1.57, 31.6], [0.23, 7.19, 29.31], [1.03, 1.58, 26.84], [0.26, 7.26, 24.6], [0.64, 1.94, 21.97], [4.24, 3.18, 31.6], [3.43, 0.77, 29.31], [4.23, 3.18, 26.84], [3.37, 0.8, 24.54], [5.04, 2.97, 21.88], [5.84, 7.99, 31.6], [5.03, 5.58, 29.31], [5.84, 7.99, 26.84], [5.04, 5.6, 24.62], [5.38, 7.82, 21.86], [2.63, 6.38, 31.6], [1.83, 3.98, 29.31], [2.63, 6.39, 26.84], [1.83, 3.94, 24.64], [2.83, 5.54, 21.83]], "largest_force_eV_per_A": 0.038}, "run_times": ["structure search with the learned potential PET-MAD and D3 (97 atoms): 131 s on 16 vCPUs (AMD EPYC).", "r²SCAN+rVV10 relaxation of a slab in our DFT code, 5 runs (25 to 97 atoms): 27 to 1,009 s each on 16 vCPUs (AMD EPYC).", "r²SCAN+rVV10 single point of a slab in our DFT code, 2 runs (97 atoms): 481 to 734 s each on 60 vCPUs (AMD EPYC).", "r²SCAN+rVV10 single point of a slab in our DFT code, 3 runs (25 to 72 atoms): 21 to 126 s each on 16 vCPUs (AMD EPYC).", "r²SCAN+rVV10 single point of a slab in our DFT code, with no result as it stopped with an error, 4 runs: 552 to 920 s each on 16 vCPUs (AMD EPYC, Intel Xeon)."]}